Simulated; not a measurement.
{"formula": "HfCu2Zn10", "space_group": "Fmmm", "property": "Bader charges", "method": {"name": "r²SCAN, with Bader's analysis of the density", "program": "our DFT code", "known_error": "In our tests on over 100 crystals, our DFT code's and VASP's mean charges of an element differed by 0.01 e in the median, and by about 0.3 e at most, in perchlorates, where our DFT code's match a calculation with all the electrons."}, "notes": ["Sites are numbered by element in the order of the structure's list, and are given only where an element's atoms differ by 0.05 e or more.", "A Bader charge is not an oxidation state: in a salt it's usually smaller, and in an alloy it also counts how the atoms share the space.", "Our own script averages the atoms' charges, and gives any maximum of the density on a bond between two like atoms of a non-metal or metalloid to those atoms.", "Electrons between the atoms, as in an electride, count as an atom's unless the density has a maximum there.", "The values leave out spin–orbit coupling."], "structure": {"cell": {"a": 4.977, "b": 12.082, "c": 12.136}, "sites": [["Hf", "4a", 0, 0, 0], ["Cu", "8e", 0.25, 0.25, 0], ["Zn", "8d", 0.25, 0, 0.25], ["Zn", "16m", 0, 0.1081, 0.3954], ["Zn", "16m", 0, 0.1774, 0.1703]], "relaxed_in": "r²SCAN", "starting_structure": "a calculated one from the Alexandria database"}, "values": {"mean_charges_e": {"Hf": 1.52, "Cu": -0.29, "Zn": -0.09}, "charges_of_unlike_sites_e": {"Zn1": -0.15, "Zn2": -0.14, "Zn3": -0.02}, "mean_basin_volumes_Å3": {"Hf": 16.1, "Cu": 12.8, "Zn": 14.1}}, "ground_state": {"method": "r²SCAN", "program": "our DFT code", "energy_above_hull_meV_per_atom": 6, "magnetic_order": "none"}, "run_times": {"this_property": ["Our DFT code, r²SCAN single point with Bader charges (13 atoms, 500 k-points): 22 s on 16 vCPUs (AMD EPYC)."]}}